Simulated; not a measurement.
{"formula": "YPt2Al", "space_group": "P6_3/mmc", "property": "plasma frequency and Fermi velocity", "method": {"name": "r²SCAN", "program": "The DFT code and BoltzTraP2 26.3.1", "known_error": "In our tests on 28 metals, its plasma frequencies missed the measured ones by 13% in the median and were mostly too high, most of all in the magnets Fe and FeSn, at 1.7 and 2.6 times the measured."}, "notes": ["BoltzTraP2 interpolated the bands from 728 irreducible k-points. The sums over the Fermi surface are at 300 K, without spin–orbit coupling. The plasma frequency is Drude's, unscreened. All electrons are taken to have one mean free path λ, which isn't calculated. Correlations that make electrons heavier are left out."], "structure": {"cell": {"a": 4.312, "c": 9.256}, "sites": [["Y", "2c", "1/3", "2/3", 0.25], ["Pt", "4f", "1/3", "2/3", 0.5816], ["Al", "2a", 0, 0, 0]], "relaxed_in": "r²SCAN", "starting_structure": "a calculated one from the Open Quantum Materials Database"}, "values": {"plasma_frequency_eV": 4.92, "rms_fermi_velocity_1e5_m_per_s": 5.9, "resistivity_times_mean_free_path_1e-16_ohm_m2": 13.4, "lowest_plasma_frequency_eV": 4.49, "highest_plasma_frequency_eV": 5.12, "resistivity_times_mean_free_path_along_best_axis_1e-16_ohm_m2": 13.0, "resistivity_times_mean_free_path_along_worst_axis_1e-16_ohm_m2": 14.1}, "ground_state": {"method": "r²SCAN", "program": "dft", "energy_above_hull_meV_per_atom": 18, "magnetic_order": "none"}, "notes_on_the_results": {"notes": ["The plasma frequency is 5.12 eV in the ab plane and 4.49 along c, with a root mean square of 4.92. On their own k-mesh, these sums have 0.50 states per eV and atom at the Fermi level.", "The resistivity times λ is 13.0 × 10⁻¹⁶ Ω m² in the ab plane and 14.1 along c, with a harmonic mean of 13.4."]}, "run_times": {"this_property": ["r²SCAN single point with band energies, 2 runs (8 atoms, 405 k-points): 11 s (bands at 48 k-points) and 13 s (bands at 108 k-points) on 4 vCPUs (AMD EPYC).", "r²SCAN single point with band energies, 5 runs (8 atoms, 405 k-points): from 9 s to 12 s (both of those: bands at 320 k-points) on 16 vCPUs (AMD EPYC), summing to 50 s.", "BoltzTraP2, band interpolation and Boltzmann transport, 4 runs (8 atoms, 5 bands): from 6 s (48 irreducible k-points) to 11 s (728 irreducible k-points) on 4 vCPUs (AMD EPYC), summing to 33 s.", "Together these used 17 vCPU-minutes."]}}